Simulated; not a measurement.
{"formula": "CaPdF4", "space_group": "P2_1/c", "property": "magnetic ordering temperature, exchange couplings and magnons", "method": {"name": "r²SCAN fit to collinear orders' energies, with a classical Monte Carlo", "program": "The DFT code and UppASD 6.0.2", "known_error": "On insulators in our tests, it came within a quarter of the measured ordering temperature for 8 of 17, and was mostly too high."}, "notes": ["These values belong to the calculated collinear order, which may well not be the real one, and another order would have others.", "The couplings are from the energies of collinear orders, with the relaxed crystal held. 18 runs were made, in cells of up to 24 atoms. The k-meshes have 27 to 54 points.", "The magnons are from linear spin-wave theory without anisotropy.", "The Curie–Weiss temperature is much rougher than an ordering temperature, and can have the wrong sign where couplings compete.", "A coupling's neighbours are the number of such pairs that an atom of its first site has, on average.", "With the same couplings, quantum spins S would have mean-field and Curie–Weiss temperatures (S + 1)/S times as large as these classical ones.", "The remaining notes are on the crystal's structure and ground state.", "r²SCAN can choose the wrong magnetic order, or give one to a crystal that really has none."], "caution": "Some of these results are doubtful; see the notes after them.", "structure": {"cell": {"a": 5.403, "b": 5.481, "c": 5.494, "beta": 92.23}, "sites": [["Ca", "2a", 0, 0, 0], ["Pd", "2d", 0.5, 0, 0.5], ["F", "4e", 0.1683, 0.1639, 0.3461], ["F", "4e", 0.3308, 0.6839, 0.3079]], "relaxed_in": "r²SCAN", "starting_structure": "a calculated one from the Alexandria database"}, "values": {"neel_temperature_K": 71, "mean_field_temperature_K": 140, "curie_weiss_temperature_K": -143, "model_keeps_the_order": true, "magnon_bandwidth_meV": 37, "fastest_magnon_speed_km_per_s": 15, "slowest_magnon_speed_km_per_s": 2.4, "mean_spins_with_what_they_induce_μB": {"Pd": 2.0}, "chief_couplings": [{"pair": "Pd–Pd", "distance_Å": 3.88, "neighbours": 4, "spins": "opposed", "J_meV": -9.0}, {"pair": "Pd–Pd", "distance_Å": 5.4, "neighbours": 2, "spins": "parallel", "J_meV": -0.12}, {"pair": "Pd–Pd", "distance_Å": 5.49, "neighbours": 2, "spins": "parallel", "J_meV": -0.1}, {"pair": "Pd–Pd", "distance_Å": 6.56, "neighbours": 4, "spins": "opposed", "J_meV": -0.12}]}, "ground_state": {"method": "r²SCAN", "program": "dft", "energy_above_hull_meV_per_atom": 37, "magnetic_order": "antiferromagnetic"}, "notes_on_the_results": {"notes": ["They are fitted to E = −Σ J e·e over pairs of unit vectors, so a positive J favours parallel spins. There are 7 couplings, out to 7.7 Å, which take in those of longer bonds. Of the couplings, 3 are too small to tell from none, and taken as none. The fit has no separate term for 2 bonds within that reach, the shortest at 6.74 Å, so their couplings are either missing or taken in by others. The fit misses the energies by 0.05 meV per spin, where those energies span 37 meV per spin.", "All of one atom's couplings add up to: Pd +36.2 meV. In such a sum each counts as positive where it favours this order. In the model, parallel spins lie 37 meV per spin above this order, with the structure held.", "In the model this order is stable against every small turn, so no spiral, canting or other order lies lower.", "In one direction its order has next to no stiffness, since its layers or chains are hardly coupled or since couplings cancel, and a lone layer or chain of such spins never quite orders. So the Monte Carlo's figure is only an estimate: the temperature at which the order spreads across the finite sample that was simulated, or across one of its layers. Whether and where the real crystal orders would depend on its anisotropy and on quantum fluctuations, which are left out.", "The remaining notes are on the crystal's structure and ground state.", "Another structure of this formula, one from the Materials Project in space group I4/mcm, lies 29 meV per atom below the crystal.", "Without a U, the gap in r²SCAN of a compound with moments on an open d shell can be several times too narrow."]}, "run_times": {"this_property": ["r²SCAN single point, 6 runs (spin-polarised): from 11 s (12 atoms, 54 k-points) to 24 s (24 atoms, 30 k-points) on 4 vCPUs (AMD EPYC), summing to 1.7 min.", "r²SCAN single point, 12 runs (24 atoms, spin-polarised): from 5 s to 14 s (both of those: 36 k-points) on 16 vCPUs, summing to 99 s.", "UppASD, classical Heisenberg Monte Carlo temperature scan with the model's ground state and spin waves (2 spins and 12 couplings per cell, supercells of some thousands of spins): 26 s on 16 vCPUs (AMD EPYC).", "Together these used 40 vCPU-minutes."]}}